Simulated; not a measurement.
{"formula": "MnGeTeO6", "space_group": "P-31c", "property": "orbital make-up of the electronic states", "method": {"name": "r²SCAN+U (U = 1.7 eV on Mn), with Löwdin's projections of the states", "program": "our DFT code", "known_error": "In our tests on eleven compounds of Cr to Ni, VASP's U, which acts on other orbitals than our DFT code's, gave the d states 1 to 9 points more of the valence edge, in one made the lowest empty state another band's, and moved the d states' centre up by up to 0.4 eV and the anion's p down by up to 0.6 in the five where those were compared, while another choice of orbitals often changes a share by 10 to 60% of itself."}, "notes": ["Our DFT code projects the states on free atoms' orbitals, made orthogonal by Löwdin's method, and our own script averages over energy, so counts and shares are approximate.", "A shell's centre is the mean energy of the middle 80% of its filled states, over all its element's atoms, and its marks are the means around their 10% and 90% points. Its count includes its share of the bonds, so a formally empty shell has one too.", "What a shell has below the lowest energy that is counted, as in the 2s bands of N, O and F, is left out, so its count can be short.", "Energies are from the valence-band top, and states are counted down to −12 eV, or −17 for Ge 4s and Te 5s. A shell may have gaps between its marks, so its centre is a mean and needn't be a level. Weight in a distant band can pull a mark far out, and the centre too.", "The U lowers the filled states of the shell that it acts on and raises the empty ones, so these figures depend on its size.", "The shares of the highest filled and the lowest empty state are means over any states that are degenerate with them. Those within 0.3 eV can differ, since a flatter band nearby can outweigh that state.", "These states are calculated without spin–orbit coupling, which would split Te 5p.", "The remaining notes are on the crystal's structure and ground state.", "In our tests on oxides of divalent Mn or Ni, the gap in r²SCAN with a U was mostly too narrow, by up to 1.8 eV.", "r²SCAN+U can choose the wrong magnetic order, or give one to a crystal that really has none."], "caution": "Some of these results are doubtful; see the notes after them.", "structure": {"cell": {"a": 5.012, "c": 9.389}, "sites": [["Mn", "2b", 0, 0, 0], ["Ge", "2c", "1/3", "2/3", 0.25], ["Te", "2d", "2/3", "1/3", 0.25], ["O", "12i", 0.0046, 0.3655, 0.1383]], "relaxed_in": "r²SCAN+U (U = 1.7 eV on Mn)", "starting_structure": "a calculated one from the Alexandria database"}, "values": {"filled_shells": {"Mn 3d": {"electrons_per_atom": 5.1, "centre_eV": -1.77, "lower_mark_eV": -4.0, "upper_mark_eV": -0.1}, "Ge 4s": {"electrons_per_atom": 0.6, "centre_eV": -8.32, "lower_mark_eV": -10.7, "upper_mark_eV": -7.2}, "Ge 4p": {"electrons_per_atom": 0.9, "centre_eV": -5.34, "lower_mark_eV": -6.8, "upper_mark_eV": -3.4}, "Te 5s": {"electrons_per_atom": 0.7, "centre_eV": -10.38, "lower_mark_eV": -11.0, "upper_mark_eV": -8.4}, "Te 5p": {"electrons_per_atom": 1.3, "centre_eV": -6.12, "lower_mark_eV": -6.9, "upper_mark_eV": -3.9}, "O 2p": {"electrons_per_atom": 5.0, "centre_eV": -3.4, "lower_mark_eV": -6.9, "upper_mark_eV": -1.3}}, "shares_within_0.3_eV_of_the_valence_band_top_percent": {"Mn 3d": 56, "O 2p": 39, "the rest": 4}, "shares_within_0.3_eV_of_the_conduction_band_bottom_percent": {"O 2p": 26, "Te 5s": 23, "Ge 4s": 10, "the rest": 40}, "shares_of_the_highest_filled_state_percent": {"Mn 3d": 56, "O 2p": 40, "the rest": 4}, "shares_of_the_lowest_empty_state_percent": {"O 2p": 22, "Te 5s": 22, "Ge 4s": 10, "the rest": 45}}, "ground_state": {"method": "r²SCAN+U", "program": "our DFT code", "energy_above_hull_meV_per_atom": 0, "magnetic_order": "antiferromagnetic"}, "notes_on_the_results": {"notes": ["The rest of the states lies in shells that aren't named, such as most elements' outer s, or in no orbital, as between the atoms. At the conduction-band bottom it is so large that the named shells are a poor description. Most metals' empty p shells aren't projected on, so their neighbours' counts and shares take in part of that weight.", "The remaining notes are on the crystal's structure and ground state.", "In rougher runs, whose k-points may differ, another magnetic order lies only 1.4 meV per Mn above the one that is given, and has a gap in r²SCAN+U that is about 0.4 eV narrower."]}, "run_times": {"this_property": ["Our DFT code, r²SCAN+U single point with density of states (18 atoms, 108 k-points, 1,014-point k-mesh for the density of states, spin-polarised): 54 s on 16 vCPUs (AMD EPYC)."]}}